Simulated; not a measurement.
{"formula": "Pt5Zn2Sn", "space_group": "Pbam", "property": "orbital make-up of the electronic states", "method": {"name": "r²SCAN, with Löwdin's projections of the states", "program": "our DFT code", "known_error": "In our tests on 61 crystals, our DFT code and VASP agreed within 0.05 eV on a centre and 1 point on a share nine times in ten, but another choice of orbitals often changes a share by 10 to 60% of itself, and typically moves a centre by 0.1 eV, or by 0.3 for an early metal's d and 0.7 for a metal's p."}, "notes": ["Our DFT code projects the states on free atoms' orbitals, made orthogonal by Löwdin's method, and our own script averages over energy, so counts and shares are approximate.", "A shell's centre is the mean energy of the middle 80% of its filled states, over all its element's atoms, and its marks are the means around their 10% and 90% points. Its count includes its share of the bonds, so a formally empty shell has one too.", "In our tests against measurement (in arXiv:1505.05245 and arXiv:2007.11150), r²SCAN put the d states of Zn and Cd 1.6 to 3.2 eV too high.", "Energies are from the Fermi level, and states are counted down to −12 eV, or −17 for Zn 3d, Sn 5s and Sn 5p. A shell may have gaps between its marks, so its centre is a mean and needn't be a level. Weight in a distant band can pull a mark far out, and the centre too.", "Densities of states are of both spins, and are converged to about 5%, except beside narrow peaks and in dips. Those at the Fermi level are averaged over about 0.1 eV, so beside a steep edge they take in its tail.", "The rest of the states lies in shells that aren't named, such as most elements' outer s, or in no orbital, as between the atoms. Most metals' empty p shells aren't projected on, so their neighbours' counts and shares take in part of that weight.", "These states are calculated without spin–orbit coupling, which would split Pt 5d and Sn 5p."], "structure": {"cell": {"a": 5.594, "b": 10.974, "c": 4.022}, "sites": [["Pt", "2a", 0, 0, 0], ["Pt", "4g", 0.0477, 0.2574, 0], ["Pt", "4h", 0.2239, 0.6163, 0.5], ["Zn", "4h", 0.1898, 0.8581, 0.5], ["Sn", "2c", 0, 0.5, 0]], "relaxed_in": "r²SCAN", "starting_structure": "a calculated one from the Alexandria database"}, "values": {"filled_shells": {"Pt 5d": {"electrons_per_atom": 9.2, "centre_eV": -3.33, "lower_mark_eV": -5.9, "upper_mark_eV": -1.3}, "Zn 3d": {"electrons_per_atom": 10.0, "centre_eV": -7.33, "lower_mark_eV": -7.6, "upper_mark_eV": -6.2}, "Sn 5s": {"electrons_per_atom": 1.4, "centre_eV": -8.86, "lower_mark_eV": -10.8, "upper_mark_eV": -3.0}, "Sn 5p": {"electrons_per_atom": 2.9, "centre_eV": -4.77, "lower_mark_eV": -7.9, "upper_mark_eV": -1.0}}, "states_at_the_fermi_level_per_eV_per_atom": 0.18, "mean_states_per_eV_per_atom_in_ranges_from_the_fermi_level": {"−1.5 to 0 eV": 0.62, "−0.3 to 0 eV": 0.26, "0 to 0.3 eV": 0.13, "0 to 1.5 eV": 0.29}, "shares_at_the_fermi_level_percent": {"Pt 5d": 58, "Sn 5p": 11, "Sn 5s": 1, "Zn 3d": 1, "the rest": 29}, "states_at_the_fermi_level_per_eV_per_atom_of_its_element": {"Pt 5d": 0.16, "Zn 3d": 0.004, "Sn 5s": 0.018, "Sn 5p": 0.16}}, "ground_state": {"method": "r²SCAN", "program": "our DFT code", "energy_above_hull_meV_per_atom": 18, "magnetic_order": "none"}, "notes_on_the_results": {"notes": ["Within 1.5 eV of the Fermi level the density of states, per eV and atom and averaged over about 0.1 eV, is highest (1.25) at the lower end of that range. Within 1.5 eV of the Fermi level it is lowest (0.13) at +0.20 eV."]}, "run_times": {"this_property": ["Our DFT code, r²SCAN single point with density of states (16 atoms, 252 k-points, 1,152-point k-mesh for the density of states): 45 s on 16 vCPUs (AMD EPYC)."]}}